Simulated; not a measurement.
{"formula": "Ga(SO4)F", "space_group": "C2/c", "property": "refractive index and optical absorption", "method": {"name": "r²SCAN by independent particles, moved to HSE06's gap, without excitons, local fields, phonons or spin–orbit coupling", "program": "dft", "known_error": "In our tests on 54 crystals with direct gaps over 1.2 eV, it missed the refractive index measured below the gap by 3% on average, while Abbe numbers were about a quarter too high, and absorption near the edge was often only half the measured."}, "notes": ["The onsets share the error of HSE06's gap. In our tests on 19 crystals other than halides to which it gave over 6 eV, HSE06 missed the measured gap, mostly an edge of absorption, by 0.65 eV on average, and was usually too narrow.", "The remaining notes are on the crystal's structure and ground state.", "The gap in r²SCAN is typically 20 to 30% too narrow, by our tests."], "structure": {"cell": {"a": 7.17, "b": 7.021, "c": 7.179, "beta": 119.77}, "sites": [["Ga", "4c", 0.25, 0.25, 0], ["S", "4e", 0, 0.1336, 0.25], ["O", "8f", 0.0986, 0.261, 0.1606], ["O", "8f", 0.1662, 0.0156, 0.4229], ["F", "4e", 0, 0.6639, 0.25]], "relaxed_in": "r²SCAN", "starting_structure": "a calculated one, made by putting other elements into a structure from the Materials Project or the Crystallography Open Database and relaxing it with the learned potential PET-OMat"}, "values": {"refractive_index_at_long_wavelengths": 1.63, "electronic_permittivity": 2.64, "refractive_index_at_589_nm": 1.64, "refractive_index_at_589_nm_by_polarisation": {"at 53° from a": 1.63, "along b": 1.64, "at 23° from c": 1.64}, "birefringence_at_long_wavelengths": 0.017, "birefringence_at_589_nm": 0.019, "abbe_number": 82, "onset_of_direct_absorption_at_1_per_μm_eV": 7.25, "onset_above_band_gap_eV": 1.0, "onset_of_direct_absorption_at_10_per_μm_eV": 8.16, "direct_absorption_at_589_nm_per_μm": 0, "efficiency_of_an_ideal_solar_cell_0.5_μm_thick_by_direct_absorption_percent": 0.0}, "ground_state": {"method": "r²SCAN", "program": "dft", "energy_above_hull_meV_per_atom": 0, "magnetic_order": "none"}, "notes_on_the_results": {"notes": ["Every transition is moved up by 1.28 eV, which makes the least direct gap 6.25 eV, as in HSE06. That is also its band gap.", "The transition across r²SCAN's least direct gap, at Γ, is forbidden or nearly so: its Kane energy 2|p|²/m is under 0.01 eV. The first transition at that point whose mean Kane energy is 1 eV or more lies 1.86 eV higher.", "Direct absorption that is under 1 per μm, but can still matter in a thick piece, begins at the least direct gap of 6.25 eV.", "Some polarisation reaches 1 per μm at 7.07 eV, and at 7.49 eV all of them do, a spread of 0.42 eV. The first polarisation lies at 14° from a and the last at 47° from c, 86° apart.", "Up to 13 eV, the mean ε₂, smoothed, has peaks of 1.3 at 9.3 eV and 3.6 at 12.0 eV."]}, "run_times": {"this_property": ["HSE06 single point with band energies (14 atoms, 45 k-points, bands at 5 k-points): 14 s on 16 vCPUs (AMD EPYC).", "r²SCAN single point with independent-particle optics, 2 runs (14 atoms, 128 k-points): 15 s (1 k-point for the optics, 25 empty bands) and 5.0 min (37 empty bands) on 4 vCPUs (AMD EPYC).", "Together these used 25 vCPU-minutes."]}}